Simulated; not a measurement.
{"title": "The binding of Al–O pairs in Ir", "host": {"structure": "face-centred cubic", "space_group": "Fm-3m (225)", "sites_in_the_supercell": 108, "its_shortest_side_Å": 11.6}, "method": "Plane-wave PAW DFT in VASP 6.6.1, at 0 K and with no zero-point energy, in one periodic supercell of the ideal crystal. The learned potential PET-MAD proposed starts, and r²SCAN relaxed them. PBEsol and RPBE are single points on those structures, scaled to each one's own volume, and might themselves prefer others. All three share r²SCAN's corrections for a denser k-mesh and for elastic images. Relaxations were at a fixed lattice, at 420 eV on a 2×2×2 shifted mesh. The pairs' began shaken, and any symmetry that they nearly ended with was then made exact. The guests' values are from final single points at 500 eV, on a 4×4×4 shifted mesh, with Gaussian smearing of 0.2 eV extrapolated to none. The denser mesh is 6×6×6 shifted, with r²SCAN's density held, so VASP warns of its stress and forces, which aren't used. The potential relaxed 23 placings of the pair, and r²SCAN 4 of those: the nearest few, and the potential's lowest. So a lower form, or a bound one further apart, can have been missed. Sites are compared without the correction for images, with a replaced atom going to the bulk. No run with a guest had spin.", "definitions": "A binding energy is the total energy of the two lone guests' cells, less that of the pair's cell and the perfect one, so it's positive where they attract. It's corrected for each cell's elastic energy with its periodic images, by point dipoles in an anisotropic continuum, from r²SCAN's stresses and stiffness in all three methods. Each guest is on the site that r²SCAN found lowest for it alone, of those listed as tried, and may shift in a pair. Only the lowest place of each sort is given, and another, such as a second kind of void, can lie within 0.03 eV. The host lacks only the atoms that the guests replace. No further vacancy, antisite or third guest takes part, and nothing precipitates, though any of those may lie far lower. Spins are collinear, with no spin–orbit coupling. A relaxation volume is that by which the free crystal would swell, and a moment is that in the atom's own sphere. A guest's neighbours are the host's atoms up to 0.35 Å beyond its nearest. A lone guest's offset of under 0.1 Å from its site may only be left from a shaken start.", "lab_check": "Pairs of two substitutional guests narrowly missed one of our marks against measurements. For five first-neighbour pairs of In in Cu and Ag, measured by perturbed angular correlation (tabulated by Baumvol et al., Phys. Rev. B 22, 5115), r²SCAN's mean error is 0.032 eV, or 29% of their mean binding, where the mark was 30%. But its mean error in their differences is 78% of the mean difference, where the mark was 70%. The sign is right in those five, and in five of six others of In in Ag (measured by Sternik and Królas). The sixth, In–Mn, attracts in the lab, while r²SCAN finds next to no binding. No other host, and no non-metal guest, was checked.", "known_errors": "The cell's size is probably the largest error. Going from 108 to 256 atoms moved r²SCAN's binding energy of the closest pair by 0.004 eV (2%) for Al–Al in Cu and 0.005 (10%) for Cu–Cu in Al, but by 0.08 (48%) for Ti–O in Al, whose greatest fell by 0.06 (60%). So one of under about 0.1 eV may be the cell's, even where the methods agree. Relaxing at the coarser settings can leave 0.02 eV, which is 20% of a weak binding of 0.1 eV. In five cases, denser meshes moved r²SCAN's by up to 0.024 eV (at most 14% of a case's largest), and the other two methods', with the shared correction, by up to 0.04 (at most 42%). In two, a higher cutoff with harder datasets moved them by up to 0.008 eV (5%). Those tests moved a lone guest's relaxation volume by up to 1.3 Å³ (20%). A harder search with the same potential, from another seed, found no lower pair in 6 of 6 cases. All these tests were in Al or Cu, but for one of the self-consistent mesh in Mo. Halving the smearing moves a binding energy by 0.005 eV on average (5% of a weak one), and by up to 0.025. No second code has repeated these values.", "host's_volume_per_atom_Å³": {"r²SCAN": 14.3, "PBEsol": 14.09, "RPBE": 14.69}, "lone_guests_in_r²SCAN": {"Al": {"site": "in place of Ir", "neighbours_Å": "12 Ir at 2.71", "off_its_site_Å": 0.0, "Bader_charge": 2.24, "relaxation_volume_Å³": -0.8, "principal_elastic_dipoles_eV": [-2.0, -2.0, -2.0]}, "O": {"site": "off-centre in a vacancy of Ir", "other_sites_tried_eV_above_it": {"between the sites": 0.35}, "neighbours_Å": "3 Ir at 2.00", "off_its_site_Å": 1.11, "Bader_charge": -0.79, "relaxation_volume_Å³": -0.1, "principal_elastic_dipoles_eV": [-4.1, 1.8, 1.8]}}, "pairs": [{"distance_Å": 1.79, "binding_energy_eV": {"r²SCAN": 0.94, "PBEsol": 0.86, "RPBE": 0.867}, "of_which_the_corrections_eV": {"for_images": 0.001, "to_the_densest_mesh": 0.008}, "r²SCAN": {"their_sites'_distance_Å": 2.72, "shared_neighbours": 0, "change_in_relaxation_volume_Å³": 0.2, "host's_largest_move_Å": 0.14, "Al": {"neighbours_Å": "2 Ir at 2.60, 1 Ir at 2.62, 2 Ir at 2.72, 2 Ir at 2.73, 2 Ir at 2.74", "off_its_site_Å": 0.15, "Bader_charge": 2.3}, "O": {"neighbours_Å": "2 Ir at 2.00", "off_its_site_Å": 1.37, "Bader_charge": -1.09}}}, {"distance_Å": 2.89, "binding_energy_eV": {"r²SCAN": 0.071, "PBEsol": 0.122, "RPBE": 0.1}, "of_which_the_corrections_eV": {"for_images": 0.0, "to_the_densest_mesh": 0.022}, "r²SCAN": {"their_sites'_distance_Å": 2.72, "shared_neighbours": 1, "change_in_relaxation_volume_Å³": 0.3, "host's_largest_move_Å": 0.12, "Al": {"neighbours_Å": "1 Ir at 2.67, 1 Ir at 2.68, 1 Ir at 2.69, 1 Ir at 2.71, 2 Ir at 2.72, 1 Ir at 2.73, 1 Ir at 2.74, 2 Ir at 2.75, 1 Ir at 2.76", "off_its_site_Å": 0.04, "Bader_charge": 2.19}, "O": {"neighbours_Å": "1 Ir at 2.00, 1 Ir at 2.01, 1 Ir at 2.02", "off_its_site_Å": 1.09, "Bader_charge": -0.8}}}, {"distance_Å": 4.57, "binding_energy_eV": {"r²SCAN": -0.172, "PBEsol": -0.153, "RPBE": -0.143}, "of_which_the_corrections_eV": {"for_images": 0.0, "to_the_densest_mesh": 0.018}, "r²SCAN": {"their_sites'_distance_Å": 3.85, "shared_neighbours": 0, "change_in_relaxation_volume_Å³": 0.3, "host's_largest_move_Å": 0.11, "Al": {"neighbours_Å": "2 Ir at 2.70, 6 Ir at 2.71, 4 Ir at 2.73", "off_its_site_Å": 0.02, "Bader_charge": 2.24}, "O": {"neighbours_Å": "3 Ir at 2.00", "off_its_site_Å": 1.11, "Bader_charge": -0.79}}}, {"distance_Å": 4.85, "binding_energy_eV": {"r²SCAN": -0.028, "PBEsol": -0.025, "RPBE": -0.017}, "of_which_the_corrections_eV": {"for_images": 0.0, "to_the_densest_mesh": 0.007}, "r²SCAN": {"their_sites'_distance_Å": 4.72, "shared_neighbours": 0, "change_in_relaxation_volume_Å³": 0.2, "host's_largest_move_Å": 0.12, "Al": {"neighbours_Å": "6 Ir at 2.71, 6 Ir at 2.72", "off_its_site_Å": 0.01, "Bader_charge": 2.23}, "O": {"neighbours_Å": "3 Ir at 2.00", "off_its_site_Å": 1.12, "Bader_charge": -0.79}}}], "greatest_binding_energy_of_these_eV": {"r²SCAN": 0.94, "PBEsol": 0.86, "RPBE": 0.867}, "the_methods'_agreement": {"the_closest_form": "attracts in r²SCAN, PBEsol and RPBE", "each_method's_lowest_form": "attracts in r²SCAN, PBEsol and RPBE", "methods_that_prefer_another_form_than_r²SCAN's_by_over_0.02_eV": "none"}, "pairing_constant": {"about": "The number of pairs over the product of the lone guests' numbers, all three counted per host atom, in a dilute solution at equilibrium. It's summed over the listed forms that bind, each by its number of orientations, and has no vibrational or magnetic entropy, so it's good only to an order of magnitude at best. It's less sure where a lone guest rattles on its site, as F does in Cu, whose 24 orientations could as well count as one. The guests may not move fast enough to reach it.", "log10_at_100_°C": {"r²SCAN": 13.2, "PBEsol": 12.1, "RPBE": 12.2}, "log10_at_400_°C": {"r²SCAN": 7.5, "PBEsol": 6.9, "RPBE": 7.0}}, "atoms_near_r²SCAN's_lowest_pair_Å": "Al 0.00 0.00 0.00; O -1.15 -1.15 0.74; Ir -2.12 -0.01 2.07; Ir -0.01 -2.12 2.07; Ir -0.08 1.85 -1.83; Ir 1.85 -0.08 -1.83; Ir 1.85 1.85 0.10; Ir -0.09 1.83 2.01; Ir 1.83 -0.09 2.01; Ir -2.01 1.84 0.10; Ir 1.84 -2.01 0.10; Ir -2.02 -0.08 -1.85; Ir -0.08 -2.02 -1.85; Ir -3.94 -0.08 0.09; Ir -0.08 -3.94 0.09; Ir -2.01 -3.93 2.02; Ir -3.93 -2.01 2.02", "doubts": ["Some of these results are doubtful; see the notes after them."], "notes_on_the_results": {"doubts": ["Alone, O is in effect an interstitial bound to a vacancy, so part of a binding may be to the vacancy."]}, "run_times": ["a reference's energy against its size, by r²SCAN in VASP (1 atoms): 72 s on 32 vCPUs (AMD EPYC).", "a reference's energy against its size, by PBEsol in VASP (1 atoms): 39 s on 32 vCPUs (AMD EPYC).", "a reference's energy against its size, by RPBE in VASP (1 atoms): 39 s on 32 vCPUs (AMD EPYC).", "a relaxation by r²SCAN at the quick settings, in VASP, 11 runs (108 to 109 atoms): 676 to 2,613 s each on 32 vCPUs (AMD EPYC, Intel Xeon).", "the strained host, for its stiffness, by r²SCAN in VASP, 6 runs (1 atoms): 313 to 358 s each on 32 vCPUs (AMD EPYC, Intel Xeon).", "tests of the perfect cell for a distortion and a moment, by r²SCAN in VASP (108 atoms): 4,508 s on 32 vCPUs (AMD EPYC).", "a single point by r²SCAN at the final settings, and on a denser mesh with its density held, in VASP, 8 runs (108 to 109 atoms): 1,777 to 20,384 s each on 32 vCPUs (AMD EPYC, Intel Xeon).", "a search with the learned potential PET-MAD, 6 runs: 44 to 141 s each on 8 vCPUs (AMD EPYC, Intel Xeon).", "a single point by PBEsol at the final settings, in VASP, 7 runs (108 atoms): 328 to 4,258 s each on 32 vCPUs (AMD EPYC, Intel Xeon).", "a single point by RPBE at the final settings, in VASP, 7 runs (108 atoms): 547 to 6,138 s each on 32 vCPUs (AMD EPYC, Intel Xeon)."]}